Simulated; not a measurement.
{"formula": "BiSbF8", "space_group": "P2_1/m", "property": "shifts of the vibrations at Γ with pressure", "method": {"name": "harmonic modes at Γ, from force constants by displacements in r²SCAN+rVV10, in cells with 2% less and more volume, with the shape and atoms relaxed", "program": "The DFT code, with our own scripts for the modes and their slopes", "known_error": "In our tests on 14 insulators without moments, half of 62 measured slopes, all under 10 cm⁻¹ per GPa, were met within 0.4, and nine in ten within 1.1."}, "notes": ["A Grüneisen parameter is −d ln ν/d ln V, and a slope is that times the frequency over the bulk modulus, both at zero pressure and 0 K.", "Under 50 cm⁻¹ neither a Grüneisen parameter nor a slope counts as a value, since a small error in the forces can change them much.", "In our tests, two codes' Grüneisen parameters differed by up to 0.15 for lines above 170 cm⁻¹, and mostly by up to 0.4 for those from 90 to 150, and none under 90 was compared. For a line near 90 cm⁻¹ that pressure softens fast, they were −5.9 and −4.4.", "Polar modes are taken at their transverse frequencies.", "The cell's angles change too, so the axes' changes needn't add up to the volume's.", "Wavevectors q are in the reciprocal axes of the conventional cell.", "The vibrations are calculated without spin–orbit coupling, which can shift them with such heavy atoms.", "The remaining notes are on the crystal's structure and ground state.", "Without spin–orbit coupling, the gap in r²SCAN+rVV10 of a compound of Pb, Bi or Po can be far wider than the real one, as it is in PbTe and Bi₂Te₃.", "With spin–orbit coupling a gap in r²SCAN+rVV10 is usually too narrow, so it needn't be nearer the real one than the gap without."], "caution": "Some of these results are doubtful; see the notes after them.", "structure": {"cell": {"a": 6.265, "b": 6.631, "c": 7.128, "beta": 105.08}, "sites": [["Bi", "2e", 0.0764, 0.25, 0.4198], ["Sb", "2e", 0.6901, 0.25, 0.8118], ["F", "2e", 0.446, 0.25, 0.9137], ["F", "2e", 0.506, 0.25, 0.5545], ["F", "2e", 0.8831, 0.25, 0.068], ["F", "2e", 0.9546, 0.25, 0.7208], ["F", "4f", 0.1954, 0.5309, 0.6088], ["F", "4f", 0.2868, 0.0341, 0.1986]], "relaxed_in": "r²SCAN+rVV10", "starting_structure": "a guess, made by putting other elements into another crystal's structure, and relaxing or resizing it with learned potentials"}, "values": {"highest_mode_slope_cm-1_per_GPa": 3.8, "highest_mode_gruneisen_parameter": 0.2, "least_gruneisen_parameter_of_modes_from_50_cm-1": -0.5, "modes": [{"frequency_cm-1": 46, "symmetry": "Bg", "allowed_in": "Raman", "gruneisen_parameter": null, "slope_cm-1_per_GPa": null, "kinetic_energy_and_motion": "F 91%; turns SbF₆ groups"}, {"frequency_cm-1": 55, "symmetry": "Ag", "allowed_in": "Raman", "gruneisen_parameter": 0.5, "slope_cm-1_per_GPa": 0.8, "kinetic_energy_and_motion": "Bi 65%, Sb 21%"}, {"frequency_cm-1": 66, "symmetry": "Au", "allowed_in": "infrared", "gruneisen_parameter": -0.5, "slope_cm-1_per_GPa": -0.8, "kinetic_energy_and_motion": "F 65%, Bi 25%"}, {"frequency_cm-1": 71, "symmetry": "Bg", "allowed_in": "Raman", "gruneisen_parameter": 1.8, "slope_cm-1_per_GPa": 3.5, "kinetic_energy_and_motion": "F 73%, Sb 26%"}, {"frequency_cm-1": 71, "symmetry": "Bu", "allowed_in": "infrared", "gruneisen_parameter": 3.3, "slope_cm-1_per_GPa": 6.5, "kinetic_energy_and_motion": "F 58%, Bi 28%"}, {"frequency_cm-1": 74, "symmetry": "Au", "allowed_in": "infrared", "gruneisen_parameter": 4.6, "slope_cm-1_per_GPa": 9.4, "kinetic_energy_and_motion": "F 64%, Bi 26%"}, {"frequency_cm-1": 84, "symmetry": "Ag", "allowed_in": "Raman", "gruneisen_parameter": 2.2, "slope_cm-1_per_GPa": 5.0, "kinetic_energy_and_motion": "F 47%, Bi 27%, Sb 26%; shifts SbF₆ groups"}, {"frequency_cm-1": 88, "symmetry": "Bg", "allowed_in": "Raman", "gruneisen_parameter": 0.8, "slope_cm-1_per_GPa": 1.9, "kinetic_energy_and_motion": "F 79%, Sb 19%; turns SbF₆ groups"}, {"frequency_cm-1": 91, "symmetry": "Ag", "allowed_in": "Raman", "gruneisen_parameter": 3.5, "slope_cm-1_per_GPa": 8.7, "kinetic_energy_and_motion": "F 58%, Sb 40%; shifts SbF₆ groups"}, {"frequency_cm-1": 97, "symmetry": "Bu", "allowed_in": "infrared", "gruneisen_parameter": 2.2, "slope_cm-1_per_GPa": 5.9, "kinetic_energy_and_motion": "Bi 46%, F 28%, Sb 25%"}, {"frequency_cm-1": 100, "symmetry": "Ag", "allowed_in": "Raman", "gruneisen_parameter": 0.9, "slope_cm-1_per_GPa": 2.6, "kinetic_energy_and_motion": "Bi 93%"}, {"frequency_cm-1": 105, "symmetry": "Ag", "allowed_in": "Raman", "gruneisen_parameter": 1.2, "slope_cm-1_per_GPa": 3.4, "kinetic_energy_and_motion": "F 76%, Sb 18%"}, {"frequency_cm-1": 109, "symmetry": "Au", "allowed_in": "infrared", "gruneisen_parameter": 0.4, "slope_cm-1_per_GPa": 1.1, "kinetic_energy_and_motion": "F 100%; turns SbF₆ groups"}, {"frequency_cm-1": 140, "symmetry": "Bu", "allowed_in": "infrared", "gruneisen_parameter": 1.7, "slope_cm-1_per_GPa": 6.5, "kinetic_energy_and_motion": "F 78%, Bi 15%; turns SbF₆ groups"}, {"frequency_cm-1": 147, "symmetry": "Bg", "allowed_in": "Raman", "gruneisen_parameter": 0.2, "slope_cm-1_per_GPa": 0.7, "kinetic_energy_and_motion": "Bi 83%, F 16%"}, {"frequency_cm-1": 148, "symmetry": "Au", "allowed_in": "infrared", "gruneisen_parameter": 1.2, "slope_cm-1_per_GPa": 4.8, "kinetic_energy_and_motion": "F 97%"}, {"frequency_cm-1": 159, "symmetry": "Ag", "allowed_in": "Raman", "gruneisen_parameter": 1.4, "slope_cm-1_per_GPa": 6.2, "kinetic_energy_and_motion": "F 97%"}, {"frequency_cm-1": 162, "symmetry": "Bu", "allowed_in": "infrared", "gruneisen_parameter": 0.2, "slope_cm-1_per_GPa": 0.7, "kinetic_energy_and_motion": "F 93%; bends SbF₆ groups"}, {"frequency_cm-1": 163, "symmetry": "Bg", "allowed_in": "Raman", "gruneisen_parameter": 0.2, "slope_cm-1_per_GPa": 0.9, "kinetic_energy_and_motion": "F 100%"}, {"frequency_cm-1": 191, "symmetry": "Bg", "allowed_in": "Raman", "gruneisen_parameter": 0.82, "slope_cm-1_per_GPa": 4.3, "kinetic_energy_and_motion": "F 95%; bends SbF₆ groups"}, {"frequency_cm-1": 193, "symmetry": "Au", "allowed_in": "infrared", "gruneisen_parameter": 2.3, "slope_cm-1_per_GPa": 12.2, "kinetic_energy_and_motion": "F 90%; stretches Bi–F"}, {"frequency_cm-1": 201, "symmetry": "Au", "allowed_in": "infrared", "gruneisen_parameter": 0.46, "slope_cm-1_per_GPa": 2.5, "kinetic_energy_and_motion": "F 96%"}, {"frequency_cm-1": 203, "symmetry": "Ag", "allowed_in": "Raman", "gruneisen_parameter": 0.2, "slope_cm-1_per_GPa": 1.1, "kinetic_energy_and_motion": "F 99%; bends SbF₆ groups"}, {"frequency_cm-1": 207, "symmetry": "Ag", "allowed_in": "Raman", "gruneisen_parameter": 0.79, "slope_cm-1_per_GPa": 4.5, "kinetic_energy_and_motion": "F 98%; bends SbF₆ groups"}, {"frequency_cm-1": 208, "symmetry": "Bu", "allowed_in": "infrared", "gruneisen_parameter": 0.54, "slope_cm-1_per_GPa": 3.1, "kinetic_energy_and_motion": "F 97%; bends SbF₆ groups"}, {"frequency_cm-1": 219, "symmetry": "Bu", "allowed_in": "infrared", "gruneisen_parameter": 0.9, "slope_cm-1_per_GPa": 5.4, "kinetic_energy_and_motion": "F 92%; bends SbF₆ groups"}, {"frequency_cm-1": 241, "symmetry": "Ag", "allowed_in": "Raman", "gruneisen_parameter": 1.13, "slope_cm-1_per_GPa": 7.5, "kinetic_energy_and_motion": "F 99%; stretches Bi–F"}, {"frequency_cm-1": 253, "symmetry": "Au", "allowed_in": "infrared", "gruneisen_parameter": 0.19, "slope_cm-1_per_GPa": 1.3, "kinetic_energy_and_motion": "F 92%; bends SbF₆ groups"}, {"frequency_cm-1": 254, "symmetry": "Bu", "allowed_in": "infrared", "gruneisen_parameter": -0.17, "slope_cm-1_per_GPa": -1.2, "kinetic_energy_and_motion": "F 82%, Sb 16%; bends SbF₆ groups"}, {"frequency_cm-1": 257, "symmetry": "Au", "allowed_in": "infrared", "gruneisen_parameter": 0.03, "slope_cm-1_per_GPa": 0.2, "kinetic_energy_and_motion": "F 91%; bends SbF₆ groups"}, {"frequency_cm-1": 267, "symmetry": "Bg", "allowed_in": "Raman", "gruneisen_parameter": -0.06, "slope_cm-1_per_GPa": -0.4, "kinetic_energy_and_motion": "F 93%; bends SbF₆ groups"}, {"frequency_cm-1": 270, "symmetry": "Bu", "allowed_in": "infrared", "gruneisen_parameter": 0.08, "slope_cm-1_per_GPa": 0.6, "kinetic_energy_and_motion": "F 77%, Sb 23%; bends SbF₆ groups"}, {"frequency_cm-1": 272, "symmetry": "Bg", "allowed_in": "Raman", "gruneisen_parameter": 0.53, "slope_cm-1_per_GPa": 4.0, "kinetic_energy_and_motion": "F 92%; bends SbF₆ groups"}, {"frequency_cm-1": 274, "symmetry": "Ag", "allowed_in": "Raman", "gruneisen_parameter": 0.6, "slope_cm-1_per_GPa": 4.5, "kinetic_energy_and_motion": "F 83%, Sb 17%; bends SbF₆ groups"}, {"frequency_cm-1": 286, "symmetry": "Ag", "allowed_in": "Raman", "gruneisen_parameter": 0.36, "slope_cm-1_per_GPa": 2.8, "kinetic_energy_and_motion": "F 78%, Sb 21%; bends SbF₆ groups"}, {"frequency_cm-1": 296, "symmetry": "Bu", "allowed_in": "infrared", "gruneisen_parameter": 0.49, "slope_cm-1_per_GPa": 4.0, "kinetic_energy_and_motion": "F 89%; bends SbF₆ groups"}, {"frequency_cm-1": 300, "symmetry": "Bg", "allowed_in": "Raman", "gruneisen_parameter": 0.1, "slope_cm-1_per_GPa": 0.8, "kinetic_energy_and_motion": "F 91%; bends SbF₆ groups"}, {"frequency_cm-1": 306, "symmetry": "Au", "allowed_in": "infrared", "gruneisen_parameter": 0.3, "slope_cm-1_per_GPa": 2.5, "kinetic_energy_and_motion": "F 99%; bends SbF₆ groups"}, {"frequency_cm-1": 310, "symmetry": "Bg", "allowed_in": "Raman", "gruneisen_parameter": 0.84, "slope_cm-1_per_GPa": 7.2, "kinetic_energy_and_motion": "F 99%; stretches Bi–F"}, {"frequency_cm-1": 311, "symmetry": "Ag", "allowed_in": "Raman", "gruneisen_parameter": 0.41, "slope_cm-1_per_GPa": 3.5, "kinetic_energy_and_motion": "F 90%; bends SbF₆ groups"}, {"frequency_cm-1": 320, "symmetry": "Au", "allowed_in": "infrared", "gruneisen_parameter": 0.15, "slope_cm-1_per_GPa": 1.3, "kinetic_energy_and_motion": "F 97%; stretches Bi–F"}, {"frequency_cm-1": 328, "symmetry": "Bu", "allowed_in": "infrared", "gruneisen_parameter": 0.86, "slope_cm-1_per_GPa": 7.8, "kinetic_energy_and_motion": "F 89%; stretches Bi–F"}, {"frequency_cm-1": 393, "symmetry": "Ag", "allowed_in": "Raman", "gruneisen_parameter": 0.09, "slope_cm-1_per_GPa": 1.0, "kinetic_energy_and_motion": "F 98%; stretches Bi–F"}, {"frequency_cm-1": 394, "symmetry": "Bg", "allowed_in": "Raman", "gruneisen_parameter": 0.07, "slope_cm-1_per_GPa": 0.8, "kinetic_energy_and_motion": "F 95%; stretches Bi–F"}, {"frequency_cm-1": 413, "symmetry": "Bu", "allowed_in": "infrared", "gruneisen_parameter": 0.23, "slope_cm-1_per_GPa": 2.7, "kinetic_energy_and_motion": "F 95%; stretches Bi–F"}, {"frequency_cm-1": 523, "symmetry": "Ag", "allowed_in": "Raman", "gruneisen_parameter": 0.65, "slope_cm-1_per_GPa": 9.4, "kinetic_energy_and_motion": "F 97%; stretches Sb–F antisymmetrically"}, {"frequency_cm-1": 527, "symmetry": "Bu", "allowed_in": "infrared", "gruneisen_parameter": 0.67, "slope_cm-1_per_GPa": 9.8, "kinetic_energy_and_motion": "F 96%; stretches Sb–F antisymmetrically"}, {"frequency_cm-1": 545, "symmetry": "Ag", "allowed_in": "Raman", "gruneisen_parameter": 0.43, "slope_cm-1_per_GPa": 6.4, "kinetic_energy_and_motion": "F 100%; stretches Sb–F antisymmetrically"}, {"frequency_cm-1": 586, "symmetry": "Bu", "allowed_in": "infrared", "gruneisen_parameter": 0.4, "slope_cm-1_per_GPa": 6.4, "kinetic_energy_and_motion": "F 99%; stretches Sb–F antisymmetrically"}, {"frequency_cm-1": 611, "symmetry": "Bu", "allowed_in": "infrared", "gruneisen_parameter": 0.31, "slope_cm-1_per_GPa": 5.2, "kinetic_energy_and_motion": "F 81%, Sb 19%; stretches Sb–F antisymmetrically"}, {"frequency_cm-1": 616, "symmetry": "Ag", "allowed_in": "Raman", "gruneisen_parameter": 0.28, "slope_cm-1_per_GPa": 4.8, "kinetic_energy_and_motion": "F 80%, Sb 20%; stretches Sb–F antisymmetrically"}, {"frequency_cm-1": 623, "symmetry": "Bu", "allowed_in": "infrared", "gruneisen_parameter": 0.26, "slope_cm-1_per_GPa": 4.5, "kinetic_energy_and_motion": "F 97%; stretches Sb–F"}, {"frequency_cm-1": 632, "symmetry": "Ag", "allowed_in": "Raman", "gruneisen_parameter": 0.28, "slope_cm-1_per_GPa": 4.9, "kinetic_energy_and_motion": "F 97%; stretches Sb–F"}, {"frequency_cm-1": 633, "symmetry": "Au", "allowed_in": "infrared", "gruneisen_parameter": 0.1, "slope_cm-1_per_GPa": 1.7, "kinetic_energy_and_motion": "F 79%, Sb 21%; stretches Sb–F antisymmetrically"}, {"frequency_cm-1": 636, "symmetry": "Bg", "allowed_in": "Raman", "gruneisen_parameter": 0.09, "slope_cm-1_per_GPa": 1.6, "kinetic_energy_and_motion": "F 78%, Sb 22%; stretches Sb–F antisymmetrically"}, {"frequency_cm-1": 686, "symmetry": "Bu", "allowed_in": "infrared", "gruneisen_parameter": 0.22, "slope_cm-1_per_GPa": 4.2, "kinetic_energy_and_motion": "F 86%; stretches Sb–F antisymmetrically"}, {"frequency_cm-1": 688, "symmetry": "Ag", "allowed_in": "Raman", "gruneisen_parameter": 0.2, "slope_cm-1_per_GPa": 3.8, "kinetic_energy_and_motion": "F 84%, Sb 16%; stretches Sb–F antisymmetrically"}], "bulk_modulus_GPa": 36, "percent_change_of_axes_for_1_percent_of_volume": {"a": 0.52, "b": 0.33, "c": 0.17}}, "ground_state": {"method": "r²SCAN+rVV10", "program": "dft", "energy_above_hull_meV_per_atom": 0, "magnetic_order": "none"}, "notes_on_the_results": {"notes": ["Its harmonic spectrum, by frozen waves, leaves it unsettled whether any mode is imaginary. The lowest came out at 6i cm⁻¹ at q = (1/2, 0, 0).", "The remaining notes are on the crystal's structure and ground state.", "The crystal's relaxation began in space group P-1 with 20 atoms in the primitive cell, and ended within 0.03 Å of the higher symmetry of space group P2_1/m.", "An estimate puts this formula's other structure higher. It rests on a stored DFT result in the DFT code's r²SCAN+D4, shifted by a fit to the scale of the DFT code's r²SCAN+rVV10. Only the shift depends on a structure that a learned potential relaxed."]}, "run_times": {"this_property": ["r²SCAN+rVV10 relaxation in a fixed cell, 11 runs (20 atoms, 144 k-points): from 18 s (1 step) to 58 s (6 steps) on 16 vCPUs (AMD EPYC), summing to 6.6 min.", "r²SCAN+rVV10 finite-difference Γ-point phonons with their ground state, 3 runs (20 atoms, 36 k-points): 5.2 to 7.4 min each on 16 vCPUs (Intel Xeon), summing to 18 min.", "Together these used 6.5 vCPU-hours."]}}